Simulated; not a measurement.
{"formula": "TlCdZrF7", "space_group": "Cmcm", "property": "large polarons", "method": {"name": "r²SCAN, by Fröhlich's model and Feynman's solution of it, from the band masses, the Born charges and the vibrations at Γ", "program": "dft", "known_error": "In our tests on six simple semiconductors and halides, the electrons' coupling lay within 20% of the value that follows from measurements in five (listed by Devreese, arXiv:cond-mat/0004497) and was half of it in CuCl (whose measured phonon we took from memory), and holes, edges of d or f bands and compounds of Pb, Bi or Po weren't tested."}, "notes": ["The values leave out spin–orbit coupling.", "The remaining notes are on the crystal's structure and ground state.", "The gap of a halide in r²SCAN is typically 25 to 35% too narrow, by our tests.", "With spin–orbit coupling a gap in r²SCAN is usually too narrow, so it needn't be nearer the real one than the gap without."], "values": {"electron_frohlich_coupling": null, "electron_polaron_binding_meV": null, "electron_polaron_mass_m_e": null, "hole_frohlich_coupling": null, "hole_polaron_binding_meV": null, "hole_polaron_mass_m_e": null, "mean_longitudinal_polar_phonon_meV": null}, "structure": {"cell": {"a": 6.835, "b": 11.073, "c": 8.512}, "sites": [["Tl", "4a", 0, 0, 0], ["Cd", "4c", 0, 0.3077, 0.25], ["Zr", "4c", 0, 0.693, 0.25], ["F", "4c", 0, 0.5094, 0.25], ["F", "8f", 0, 0.2962, 0.5132], ["F", "8g", 0.1774, 0.8493, 0.25], ["F", "8g", 0.2043, 0.1413, 0.25]], "relaxed_in": "r²SCAN", "starting_structure": "a calculated one from the Materials Project"}, "ground_state": {"method": "r²SCAN", "program": "dft", "energy_above_hull_meV_per_atom": 2, "magnetic_order": "none"}, "notes_on_the_results": {"notes": ["A vibration at Γ is imaginary, at 43i cm⁻¹, so the crystal would distort. That vibration's kinetic energy is 99% F. The model can't be solved with that vibration. ε∞, which doesn't depend on the vibrations, is 2.58."]}, "run_times": {"this_property": ["r²SCAN DFPT Γ-point phonons, permittivity and Born charges with their ground state (20 atoms, 36 k-points, further k-points of its own for the field's response): 85 s on 16 vCPUs (Intel Xeon).", "r²SCAN single point with band energies (20 atoms, 36 k-points, bands at 56 k-points): 13 s on 16 vCPUs (Intel Xeon).", "r²SCAN single point with band energies, 3 runs (20 atoms, 36 k-points): from 17 s (bands at 5 k-points) to 23 s (bands at 15 k-points) on 4 vCPUs (Intel Xeon), summing to 58 s.", "Together these used 30 vCPU-minutes."]}}